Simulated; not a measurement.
{"formula": "NdZnSn", "space_group": "P6_3/mmc", "property": "surface energy and work function", "of": {"face": "(1 0 -1 0)", "termination": "0.5 Nd (out of 2 Nd), with Zn (out of ZnSn) at 1.31 Å, Sn (out of ZnSn) at 2.61 Å, 1.5 Nd (out of 2 Nd) at 3.92 Å and ZnSn at 5.22 Å beneath it as cut"}, "method": {"name": "r²SCAN on a slab", "program": "our DFT code", "known_error": "In our r²SCAN tests, work functions were 0.2 eV too low on average and up to 0.7 (37 faces of 16 crystals), and five elements' mean surface energies within 21% of measurement; compounds' are untested."}, "notes": ["The surface stress is rough: in our test on one face of a metal, it went from 0.8 to 1.9 N/m with the mesh and the thickness.", "The cut isn't flat, but goes round some atoms.", "The cut breaks 15.8 Nd–Sn (3.26 to 3.44 Å), 15.8 Nd–Zn (3.04 to 3.71 Å) and 5.3 Zn–Sn (2.70 Å) bonds per nm², for the two new faces together.", "The slab is bare and stoichiometric. A learned potential (PET-OMat) chose its cut and starting positions, from which r²SCAN relaxed it, with its middle held. A reconstruction may have been missed, and no other thickness was tried.", "The values leave out spin–orbit coupling.", "The remaining notes are on the crystal's structure and ground state.", "Nd is calculated as trivalent, with its 4f electrons held in the core, so their moment and levels are left out. Its PAW file is pslibrary's, regenerated with an added f projector that was set by agreement with VASP.", "The ground state's values with spin–orbit coupling are our DFT code's without it, plus the changes that VASP finds in r²SCAN, since our DFT code can't add it with our PAW files that hold 4f electrons in the core."], "values": {"surface_energy_J_per_m2": 1.36, "work_function_eV": 2.91, "tensile_surface_stress_averaged_over_directions_N_per_m": 0.8, "outer_atoms_move_out_from_slab_middle_A": {"Nd": -0.24}}, "structure": {"cell": {"a": 4.525, "c": 16.768}, "sites": [["Nd", "2a", 0, 0, 0], ["Nd", "2b", 0, 0, 0.25], ["Zn", "4f", "1/3", "2/3", 0.1571], ["Sn", "4f", "1/3", "2/3", 0.6164]], "relaxed_in": "r²SCAN", "starting_structure": "a calculated one from the Materials Project", "slab": {"atoms": 36, "thickness_A": 11.8, "surface_cell": {"a": 4.53, "b": 16.77, "gamma": 90.0}}}, "ground_state": {"method": "r²SCAN", "program": "our DFT code", "energy_above_hull_meV_per_atom": 0, "magnetic_order_without_4f_moments": "none"}, "notes_on_the_results": {"notes": ["Another cut of this face gives 1.37 J/m²."]}, "run_times": {"this_property": ["The learned potential PET-OMat, first guess at the structure, which DFT may not use (12 atoms): 14 s on 4 vCPUs (AMD EPYC).", "The learned potential PET-OMat, screening and relaxations of candidate slabs, 3 runs (at most 112 atoms): from 26 s (1 face) to 6.8 min (14 faces) on 16 vCPUs, summing to 8.1 min.", "Our DFT code, r²SCAN relaxation in a fixed cell, 6 runs (cell with vacuum): from 14 s (12 atoms, 64 k-points, 5 steps) to 2.7 min (48 atoms, 16 k-points, 6 steps) on 16 vCPUs, summing to 7.6 min.", "Our DFT code, r²SCAN single point, 8 runs: from 21 s (24 atoms, 336 k-points) to 1.8 min (36 atoms, 48 k-points, cell with vacuum) on 16 vCPUs, summing to 7.2 min.", "Our DFT code, r²SCAN single point, 2 runs (12 atoms): 35 s (576 k-points) and 53 s (144 k-points, cell with vacuum) on 4 vCPUs (Intel Xeon).", "Together these used 6.2 vCPU-hours.", "These runs were for 6 cuts of its faces together."]}}